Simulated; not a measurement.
{"formula": "Tl2Hg3Se4", "space_group": "C2/c", "property": "relaxed structure and ground state", "method": {"name": "rVV10", "program": "VASP 6.6.1", "in_general": "The crystal is relaxed with density functional theory in VASP, a plane-wave PAW code, using rVV10, a nonlocal van der Waals functional, with spin. DFT starts from a learned potential's guess (PET-MAD or PET-OMat) where that lies near the starting structure, and from the starting structure too where the guess goes far. A few collinear magnetic orders are tried wherever a moment survives, and the relaxation keeps the starting symmetry unless such an order lowers it. All this is at 0 K, for perfectly ordered crystals, without zero-point energy, spin–orbit coupling or a Hubbard U. VASP gives the energies, forces and stresses, and our own optimiser moves the atoms and the cell, with the stress corrected for the finite cutoff.", "caveats": ["Spin–orbit coupling, which is left out, may narrow or close this gap. In our tests on 202 insulators with thallium, pooled over methods from PBE and r²SCAN to hybrids and G₀W₀, it took 0.15 eV off the gap in the median, and up to 1.0."]}, "values": {"volume_Å3_per_atom": 29.52, "density_g_per_cm3": 8.29, "formation_energy_eV_per_atom": -0.222, "band_gap_eV": 0.81, "least_direct_gap_eV": 0.83, "magnetic_order": "none"}, "structure": {"cell": {"a": 12.302, "b": 7.125, "c": 13.606, "beta": 116.99}, "sites": [["Tl", "8f", 0.1664, 0.0856, 0.0477], ["Hg", "4e", 0, 0.1363, 0.25], ["Hg", "8f", 0.057, 0.3799, 0.652], ["Se", "8f", 0.1009, 0.3596, 0.4351], ["Se", "8f", 0.185, 0.102, 0.764]], "relaxed_in": "rVV10", "starting_structure": "a measured one from the Crystallography Open Database", "before_relaxation": {"space_group": "C2/c", "cell": {"a": 11.977, "b": 6.926, "c": 13.203, "beta": 116.36}, "sites": [["Tl", "8f", 0.1648, 0.0865, 0.0456], ["Hg", "4e", 0, 0.1338, 0.25], ["Hg", "8f", 0.0625, 0.3835, 0.6529], ["Se", "8f", 0.0972, 0.3621, 0.4309], ["Se", "8f", 0.1828, 0.1018, 0.7631]]}}, "measured": ["Measured at an unlisted temperature: a = 11.977 Å, b = 6.926 Å, c = 13.203 Å and β = 116.36° (Johnsen et al., Chemistry of Materials, 2011; COD 4000818). The relaxed volume is 8.3% larger. In the measured cell, the relaxed fractional coordinates put every atom within 0.07 Å of its measured place."], "notes_on_the_results": {"notes": ["Relaxed Tl₂Hg₃Se₄: space group C2/c, 18 atoms in the primitive cell, 29.52 Å³ per atom, 8.29 g/cm³", "Neighbours: Tl has 4 Se at 3.14 to 3.45 Å, 1 Hg at 3.54 Å and 1 Tl at 3.72 Å [TlSe₄, all to one side, with angles of 66 to 156°; 2 more Se at 3.92 to 3.97 Å]. Hg1 has 4 Se (2 at 2.75 and 2 at 2.78 Å) [HgSe₄ tetrahedron, angles 105 to 116°]. Hg2 has 4 Se (2 at 2.56, 1 at 3.24 and 1 at 3.25 Å, the nearest two 166° apart), 1 Hg at 3.53 Å and 1 Tl at 3.54 Å [HgSe₄, with angles of 79 to 166°]. Se1 has 3 Hg (1 at 2.56, 1 at 2.75 and 1 at 3.24 Å, the nearest two 94° apart) and 2 Tl at 3.20 and 3.45 Å. Se2 has 3 Hg (1 at 2.56, 1 at 2.78 and 1 at 3.25 Å, the nearest two 100° apart) and 2 Tl at 3.14 and 3.26 Å.", "Formation energy: −0.222 eV per atom, from hcp Tl (space group P6_3/mmc), bcc Hg (space group Im-3m; rVV10 puts this form 18 meV per atom lower than α-Hg) and trigonal Se (space group P3_121).", "Magnetism: no moments survive from a start with parallel spins.", "Band gap (rVV10): 0.81 eV, indirect, from a point near k = (0.76, 0.35, −0.28) to Γ. The least direct gap is 0.83 eV, at Γ. Spin–orbit coupling, which is left out, may narrow or close this gap. In our tests on 202 insulators with thallium, pooled over methods from PBE and r²SCAN to hybrids and G₀W₀, it took 0.15 eV off the gap in the median, and up to 1.0. Here k is in the reciprocal axes of the conventional cell."]}, "run_times": {"this_calculation": ["VASP, rVV10 single point, 2 runs (18 atoms): 1.8 min (15 k-points, spin-polarised, light settings) and 4.2 min (72 k-points) on 32 vCPUs.", "The learned potential PET-OMat, finite-difference Hessian to precondition DFT's relaxation, 3 runs (18 atoms): 9 to 11 s each on 4 vCPUs (AMD EPYC), summing to 30 s.", "VASP, rVV10 relaxation, 3 runs (18 atoms): from 6.2 min (50 k-points, 3 steps) to 6.8 min (15 k-points, 5 steps) on 32 vCPUs, summing to 19 min.", "VASP, rVV10 single point with band energies (18 atoms, 50 k-points, bands at 169 k-points): 18 min on 32 vCPUs (AMD EPYC).", "Together these used 23 vCPU-hours."]}}